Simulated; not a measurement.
{"formula": "La2Cu4ZnAl3", "space_group": "P-4m2", "property": "orbital make-up of the electronic states", "method": {"name": "r²SCAN, with Löwdin's projections of the states", "program": "our DFT code", "known_error": "In our tests on 61 crystals, our DFT code and VASP agreed within 0.05 eV on a centre and 1 point on a share nine times in ten, but another choice of orbitals often changes a share by 10 to 60% of itself, and typically moves a centre by 0.1 eV, or by 0.3 for an early metal's d and 0.7 for a metal's p."}, "notes": ["Our DFT code projects the states on free atoms' orbitals, made orthogonal by Löwdin's method, and our own script averages over energy, so counts and shares are approximate.", "A shell's centre is the mean energy of the middle 80% of its filled states, over all its element's atoms, and its marks are the means around their 10% and 90% points. Its count includes its share of the bonds, so a formally empty shell has one too.", "In our tests against measurement (in arXiv:1505.05245 and arXiv:2007.11150), r²SCAN put the d states of Zn and Cd 1.6 to 3.2 eV too high.", "Energies are from the Fermi level, and states are counted down to −12 eV, or −17 for La 5d, Zn 3d and Al 3p. A shell may have gaps between its marks, so its centre is a mean and needn't be a level. Weight in a distant band can pull a mark far out, and the centre too.", "Densities of states are of both spins, and are converged to about 5%, except beside narrow peaks and in dips. Those at the Fermi level are averaged over about 0.1 eV, so beside a steep edge they take in its tail.", "The rest of the states lies in shells that aren't named, such as most elements' outer s, or in no orbital, as between the atoms. Most metals' empty p shells aren't projected on, so their neighbours' counts and shares take in part of that weight.", "The d shell of La is wide enough to take in part of the neighbours' states, so its weight in the filled states and at the Fermi level can be too high.", "The f shell of La is empty in the free atom, so its count is mixed in from other states, and its weight in the filled states and at the Fermi level depends much on the projection."], "values": {"filled_shells": {"La 5d": {"electrons_per_atom": 2.4, "centre_eV": -2.12, "lower_mark_eV": -5.8, "upper_mark_eV": -0.2}, "La 4f": {"electrons_per_atom": 0.1, "centre_eV": -1.72, "lower_mark_eV": -4.3, "upper_mark_eV": -0.2}, "Cu 3d": {"electrons_per_atom": 9.7, "centre_eV": -3.29, "lower_mark_eV": -3.9, "upper_mark_eV": -2.7}, "Zn 3d": {"electrons_per_atom": 10.0, "centre_eV": -7.32, "lower_mark_eV": -7.4, "upper_mark_eV": -7.1}, "Al 3p": {"electrons_per_atom": 2.6, "centre_eV": -2.34, "lower_mark_eV": -6.6, "upper_mark_eV": -0.3}}, "states_at_the_fermi_level_per_eV_per_atom": 0.72, "mean_states_per_eV_per_atom_in_ranges_from_the_fermi_level": {"−1.5 to 0 eV": 0.55, "−0.3 to 0 eV": 0.72, "0 to 0.3 eV": 0.61, "0 to 1.5 eV": 0.4}, "shares_at_the_fermi_level_percent": {"La 5d": 40, "Al 3p": 31, "Cu 3d": 7, "La 4f": 3, "the rest": 18}, "states_at_the_fermi_level_per_eV_per_atom_of_its_element": {"La 5d": 1.46, "La 4f": 0.095, "Cu 3d": 0.13, "Zn 3d": 0.012, "Al 3p": 0.75}}, "structure": {"cell": {"a": 4.365, "c": 9.763}, "sites": [["La", "2g", 0, 0.5, 0.2448], ["Cu", "1a", 0, 0, 0], ["Cu", "1b", 0.5, 0.5, 0], ["Cu", "2g", 0, 0.5, 0.6246], ["Zn", "1c", 0.5, 0.5, 0.5], ["Al", "1d", 0, 0, 0.5], ["Al", "2g", 0, 0.5, 0.8764]], "relaxed_in": "r²SCAN", "starting_structure": "a calculated one from the Alexandria database"}, "ground_state": {"method": "r²SCAN", "program": "our DFT code", "energy_above_hull_meV_per_atom": 57, "magnetic_order": "none"}, "notes_on_the_results": {"notes": ["Within 1.5 eV of the Fermi level the density of states, per eV and atom and averaged over about 0.1 eV, is highest (0.75) at −0.30 eV. It stays above half of that from −1.43 to +0.72 eV. Within 1.5 eV of the Fermi level it is lowest (0.22) at the upper end of that range."]}, "run_times": {"this_property": ["Our DFT code, r²SCAN single point with density of states (10 atoms, 256 k-points, 1,575-point k-mesh for the density of states): 28 s on 16 vCPUs (AMD EPYC)."]}}